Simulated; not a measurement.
{"material": "amorphous Nb₀.₉Hf₀.₁O₂.₄₅ on monolayer WS₂", "family": "amorphous insulators on monolayer channels", "design": {"channel": "WS2", "host": "Nb", "guest": "Hf", "share": 0.1, "nitrogen": 0}, "what": "one periodic stack of amorphous Nb₀.₉Hf₀.₁O₂.₄₅ and monolayer WS₂, with two interfaces", "formula": "Hf3Nb28W12H8O80S24", "method": "A stack is periodic, with one perfect trigonal prismatic sheet of 12 formula units between the two faces of a film of the insulator. The film was melted and quenched alone by the learned potential PET-MAD, with every mass set to 25 u, and four hydrogens on each face, which extra anions balance (two H₂O in an oxide). Restraints kept it within 21 Å, the anions apart, and each hydrogen on an anion near its face. That potential, with D3's dispersion, laid the sheet on the film and set the stack's height. Then r²SCAN+rVV10 relaxed its atoms for up to about eight steps at Γ, and r²SCAN at one other k-point lined up the sheet and the film's middle by the potentials at their atoms. The insulator's edges are medians over 6 cells of the glass alone, which PET-MAD quenched and r²SCAN relaxed. They are from PBE0 with 1/ε∞ of exact exchange, in one snapshot of PET-MAD's zero-point and 300 K vibrations. The sheet is cut from the 2H crystal, as r²SCAN+rVV10 relaxes that. Its edges are the free sheet's in HSE06, each moved as spin–orbit coupling moves r²SCAN's. The code is our DFT code, but for the crystal, the spin–orbit shifts and the glass's ε∞, which are VASP's.", "check_against_measurements": {"summary": "This method failed its check, against 20 barriers for holes by photoemission on MoS₂ and WS₂ of one or more layers. A change of insulator was 1.31 eV off (root mean square), where 0.5 was allowed and predicting no change gives 1.28. The values were 1.0 eV off, and the worst, one each of TiO₂ and ZnO, 2.5 eV. Three changes of channel on silica were 0.95 eV off, against 0.57. Six conduction edges by internal photoemission were from 0.4 eV too low to 1.4 eV too high. These figures are from before hydrogen was tethered to the anions in the melt. The channel's gap, which the barrier for electrons subtracts, is unchecked, as are the density, the permittivity and the bonds.", "properties": {}}, "caveats": ["The barriers rest on the dipoles of the film's faces, which the potential and the assumed amount of hydrogen set, and the standard errors leave that out. The potential feels no long-range field, and nothing keeps a film unpolarised. So a stack's barriers are for the film's middle, between faces whose own can differ by 2 eV. An insulator that is grown on a sheet may meet it quite differently, and its screening of the sheet's gap isn't included.", "A stack has a gap if r²SCAN gives it over 0.3 eV at its one k-point. The others are averaged in, and the mean is unsound if they are the majority.", "By our own rule, a cell is partly crystallised if its cations' strongest Bragg peak is over half a perfect crystal's. Glassy ones have 0.15 to 0.4 of it, and some lie between.", "The hybrid's gaps of these glasses can miss those of real films by about 2 eV either way. Silica's is 9.9 eV against a measured 8.9 (Afanas'ev and Stesmans, 2000).", "The quick quench leaves defects in some films, such as molecules of water, or silicon with under four anions."], "this_stack": {"electron_barrier_ev": 0.187, "hole_barrier_ev": 3.076, "r2scan_gap_at_one_k_point_ev": 1.465}, "mean_of_all_stacks": {"electron_barrier_ev": 0.0, "hole_barrier_ev": 3.264, "percent_with_a_gap": 100.0}, "partly_crystallised": false, "strongest_bragg_peak_of_the_cations": 0.255, "closest_pair_across_without_hydrogen": {"atoms": "S–O", "angstrom": 3.12}, "hydrogens_on_no_anion": 0, "oxygens_with_two_or_more_hydrogens": 1, "quench_ps": 14.7, "structure_from_learned_potential": {"lattice_angstrom": [[10.97, 0.0, 0.0], [-5.485, 9.5, 0.0], [0.0, 0.0, 25.881]], "sites_fractional": [["W", 0.1677, 0.6742, 0.0757], ["S", 0.8339, 0.3405, 0.0149], ["S", 0.8336, 0.3407, 0.1355], ["W", 0.3341, 0.0075, 0.0759], ["S", 0.0014, 0.6751, 0.0158], ["S", 0.0005, 0.6738, 0.1359], ["W", 0.1669, 0.1739, 0.0757], ["S", 0.8348, 0.8409, 0.0153], ["S", 0.8334, 0.8404, 0.1362], ["W", 0.3329, 0.5065, 0.0753], ["S", 0.0007, 0.1742, 0.0153], ["S", 0.0005, 0.175, 0.1361], ["W", 0.501, 0.8419, 0.0755], ["S", 0.1669, 0.5076, 0.0151], ["S", 0.167, 0.5074, 0.1357], ["W", 0.5004, 0.3404, 0.0754], ["S", 0.1677, 0.0073, 0.0155], ["S", 0.1675, 0.0079, 0.1363], ["W", 0.6682, 0.6745, 0.0753], ["S", 0.3339, 0.3402, 0.0151], ["S", 0.3338, 0.341, 0.1357], ["W", 0.8339, 0.0074, 0.0757], ["S", 0.5006, 0.674, 0.0152], ["S", 0.5001, 0.6743, 0.1348], ["W", 0.667, 0.1739, 0.0754], ["S", 0.3339, 0.8412, 0.0154], ["S", 0.334, 0.8408, 0.1362], ["W", 0.8347, 0.5072, 0.0752], ["S", 0.4999, 0.1734, 0.0156], ["S", 0.5011, 0.1751, 0.1361], ["W", 0.0008, 0.8412, 0.0759], ["S", 0.6676, 0.5076, 0.0151], ["S", 0.6688, 0.5072, 0.135], ["W", 0.0005, 0.3407, 0.0755], ["S", 0.6675, 0.0078, 0.015], ["S", 0.6675, 0.0084, 0.1358], ["O", 0.209, 0.763, 0.7064], ["O", 0.9602, 0.7138, 0.3844], ["Nb", 0.0426, 0.0316, 0.7866], ["Nb", 0.225, 0.6001, 0.6196], ["Hf", 0.3649, 0.9205, 0.5474], ["O", 0.9773, 0.6073, 0.7996], ["O", 0.9163, 0.3014, 0.7833], ["O", 0.7068, 0.2761, 0.7148], ["O", 0.9737, 0.8843, 0.5672], ["Nb", 0.0821, 0.4092, 0.4156], ["O", 0.5772, 0.3297, 0.9095], ["Nb", 0.811, 0.7045, 0.3451], ["O", 0.3651, 0.7785, 0.6044], ["O", 0.1573, 0.2021, 0.5524], ["O", 0.4395, 0.8117, 0.5006], ["O", 0.8815, 0.9076, 0.3658], ["O", 0.9243, 0.3989, 0.3717], ["O", 0.7877, 0.5918, 0.5951], ["O", 0.2776, 0.0462, 0.5255], ["O", 0.1902, 0.1286, 0.3821], ["O", 0.5821, 0.8017, 0.427], ["Nb", 0.4573, 0.8853, 0.4293], ["O", 0.1258, 0.0189, 0.8472], ["Nb", 0.1498, 0.6652, 0.7701], ["O", 0.2353, 0.4627, 0.2528], ["O", 0.8011, 0.8958, 0.6605], ["Nb", 0.3773, 0.4534, 0.2786], ["Nb", 0.3199, 0.1319, 0.3231], ["O", 0.3441, 0.2663, 0.469], ["O", 0.1968, 0.9367, 0.3153], ["Nb", 0.4532, 0.5969, 0.3802], ["O", 0.9341, 0.5502, 0.9031], ["Nb", 0.6013, 0.5148, 0.6086], ["O", 0.4266, 0.1573, 0.3853], ["O", 0.2169, 0.1075, 0.6537], ["O", 0.5307, 0.5167, 0.2306], ["O", 0.6748, 0.1034, 0.6345], ["O", 0.3571, 0.7293, 0.3827], ["O", 0.7334, 0.0309, 0.7309], ["O", 0.1424, 0.9712, 0.7443], ["O", 0.1379, 0.8145, 0.9081], ["O", 0.8765, 0.8546, 0.7567], ["Nb", 0.2577, 0.9495, 0.8615], ["O", 0.1175, 0.2201, 0.7627], ["O", 0.9209, 0.0563, 0.4755], ["O", 0.0985, 0.6253, 0.311], ["O", 0.4187, 0.4223, 0.352], ["Nb", 0.5543, 0.208, 0.8522], ["O", 0.2683, 0.8268, 0.8134], ["O", 0.0548, 0.5959, 0.6069], ["O", 0.9864, 0.2039, 0.3897], ["Nb", 0.8187, 0.7504, 0.6961], ["O", 0.7797, 0.7676, 0.2786], ["O", 0.9852, 0.7883, 0.6665], ["Nb", 0.3034, 0.0948, 0.4455], ["O", 0.7654, 0.778, 0.4914], ["Nb", 0.2084, 0.9354, 0.6799], ["O", 0.6421, 0.0954, 0.8391], ["O", 0.8867, 0.0399, 0.8234], ["O", 0.4074, 0.0449, 0.6986], ["Nb", 0.2699, 0.1484, 0.5827], ["O", 0.8993, 0.0993, 0.5878], ["Nb", 0.5875, 0.0579, 0.3064], ["O", 0.2016, 0.5298, 0.7826], ["O", 0.5291, 0.5862, 0.5527], ["O", 0.9782, 0.4189, 0.2454], ["O", 0.736, 0.2443, 0.2988], ["O", 0.228, 0.4884, 0.6799], ["O", 0.0909, 0.5764, 0.4405], ["O", 0.2446, 0.4989, 0.5692], ["O", 0.9183, 0.6502, 0.5091], ["Nb", 0.001, 0.051, 0.4078], ["O", 0.1993, 0.8894, 0.6079], ["Nb", 0.822, 0.0755, 0.6531], ["O", 0.4184, 0.0419, 0.9002], ["O", 0.573, 0.3513, 0.6486], ["Hf", 0.311, 0.402, 0.5162], ["Nb", 0.5816, 0.7336, 0.4992], ["O", 0.1701, 0.7774, 0.523], ["Nb", 0.0976, 0.3754, 0.7307], ["Nb", 0.8667, 0.9572, 0.5359], ["O", 0.7737, 0.5642, 0.7262], ["O", 0.6715, 0.8902, 0.5489], ["Nb", 0.558, 0.1754, 0.6586], ["Nb", 0.7845, 0.1132, 0.7934], ["O", 0.2601, 0.8677, 0.4106], ["O", 0.2929, 0.2455, 0.2759], ["O", 0.6198, 0.6274, 0.664], ["O", 0.9721, 0.2374, 0.6821], ["O", 0.427, 0.5559, 0.4621], ["O", 0.4165, 0.3391, 0.5752], ["Hf", 0.0612, 0.7371, 0.4511], ["O", 0.6709, 0.9765, 0.2667], ["Nb", 0.2397, 0.7885, 0.3352], ["O", 0.8034, 0.5442, 0.306], ["O", 0.7011, 0.3647, 0.8139], ["O", 0.2352, 0.4745, 0.376], ["Nb", 0.8928, 0.4355, 0.3061], ["O", 0.0038, 0.4923, 0.7191], ["O", 0.3953, 0.8677, 0.2946], ["O", 0.4593, 0.1037, 0.5952], ["O", 0.4649, 0.1269, 0.2842], ["O", 0.1363, 0.3594, 0.476], ["O", 0.5819, 0.0175, 0.3772], ["O", 0.4714, 0.65, 0.3117], ["Nb", 0.819, 0.4372, 0.7533], ["O", 0.3959, 0.1399, 0.815], ["Nb", 0.0021, 0.7233, 0.5713], ["O", 0.0962, 0.9549, 0.4518], ["O", 0.4455, 0.0302, 0.4724], ["O", 0.6538, 0.6284, 0.3842], ["H", 0.5318, 0.5758, 0.2026], ["H", 0.7314, 0.6906, 0.2544], ["H", 0.67, 0.888, 0.2707], ["H", 0.0778, 0.44, 0.2453], ["H", 0.0554, 0.7181, 0.9118], ["H", 0.8421, 0.4922, 0.9181], ["H", 0.5894, 0.4227, 0.9074], ["H", 0.9218, 0.5453, 0.8658]]}, "structure_after_r2scan": {"lattice_angstrom": [[10.97, 0.0, 0.0], [-5.485, 9.5, 0.0], [0.0, 0.0, 25.881]], "sites_fractional": [["W", 0.1793, 0.6837, 0.0717], ["S", 0.8452, 0.3495, 0.0105], ["S", 0.8452, 0.35, 0.1319], ["W", 0.3453, 0.0166, 0.0717], ["S", 0.0127, 0.6843, 0.0116], ["S", 0.012, 0.6832, 0.1323], ["W", 0.1785, 0.1833, 0.0712], ["S", 0.846, 0.8506, 0.0107], ["S", 0.8451, 0.8504, 0.1322], ["W", 0.3448, 0.5163, 0.0711], ["S", 0.0117, 0.1832, 0.0107], ["S", 0.0121, 0.1838, 0.1321], ["W", 0.5121, 0.8507, 0.0716], ["S", 0.1784, 0.5171, 0.0107], ["S", 0.1784, 0.5164, 0.132], ["W", 0.5122, 0.3499, 0.0712], ["S", 0.1788, 0.0166, 0.0109], ["S", 0.1787, 0.0172, 0.1323], ["W", 0.6793, 0.6841, 0.0712], ["S", 0.3454, 0.3499, 0.0103], ["S", 0.345, 0.3495, 0.1316], ["W", 0.8452, 0.0169, 0.0715], ["S", 0.512, 0.6841, 0.0108], ["S", 0.5118, 0.683, 0.1318], ["W", 0.6785, 0.1834, 0.0714], ["S", 0.3456, 0.8503, 0.0109], ["S", 0.3455, 0.8503, 0.1325], ["W", 0.846, 0.5166, 0.0712], ["S", 0.5115, 0.1824, 0.0111], ["S", 0.5122, 0.1839, 0.1323], ["W", 0.012, 0.8505, 0.0717], ["S", 0.6793, 0.5178, 0.0107], ["S", 0.6802, 0.5166, 0.1314], ["W", 0.012, 0.3501, 0.0713], ["S", 0.6784, 0.0166, 0.0107], ["S", 0.6788, 0.0173, 0.1322], ["O", 0.211, 0.7504, 0.7031], ["O", 0.9542, 0.714, 0.3896], ["Nb", 0.0328, 0.0167, 0.7855], ["Nb", 0.2233, 0.6028, 0.6231], ["Hf", 0.366, 0.9223, 0.5489], ["O", 0.9781, 0.6026, 0.7954], ["O", 0.9143, 0.29, 0.7819], ["O", 0.7132, 0.2702, 0.7111], ["O", 0.9859, 0.8991, 0.5683], ["Nb", 0.0774, 0.4089, 0.4185], ["O", 0.5845, 0.3372, 0.9041], ["Nb", 0.8065, 0.7023, 0.3478], ["O", 0.364, 0.7785, 0.6065], ["O", 0.1486, 0.1948, 0.5536], ["O", 0.4354, 0.8079, 0.503], ["O", 0.8832, 0.9084, 0.368], ["O", 0.9203, 0.3999, 0.3756], ["O", 0.7863, 0.6195, 0.6063], ["O", 0.2771, 0.048, 0.527], ["O", 0.1921, 0.1314, 0.3851], ["O", 0.5822, 0.8014, 0.4307], ["Nb", 0.4555, 0.8843, 0.4317], ["O", 0.1217, 0.0119, 0.8457], ["Nb", 0.1529, 0.6574, 0.768], ["O", 0.2346, 0.4626, 0.2528], ["O", 0.7921, 0.8817, 0.6527], ["Nb", 0.3751, 0.4545, 0.2801], ["Nb", 0.3201, 0.1334, 0.3256], ["O", 0.3462, 0.2681, 0.4726], ["O", 0.1955, 0.937, 0.3195], ["Nb", 0.4476, 0.5893, 0.3833], ["O", 0.9179, 0.5626, 0.8979], ["Nb", 0.5912, 0.5121, 0.612], ["O", 0.4262, 0.1545, 0.3878], ["O", 0.2044, 0.0978, 0.6582], ["O", 0.5334, 0.5193, 0.235], ["O", 0.6606, 0.0828, 0.6342], ["O", 0.3521, 0.7274, 0.3871], ["O", 0.7297, 0.02, 0.7298], ["O", 0.1368, 0.9444, 0.7485], ["O", 0.1349, 0.8064, 0.9026], ["O", 0.8727, 0.8472, 0.7479], ["Nb", 0.2548, 0.9427, 0.8577], ["O", 0.1102, 0.2011, 0.7611], ["O", 0.913, 0.0551, 0.4762], ["O", 0.0913, 0.6266, 0.3156], ["O", 0.4135, 0.4174, 0.3555], ["Nb", 0.5512, 0.2058, 0.8503], ["O", 0.2712, 0.8197, 0.8106], ["O", 0.0545, 0.5994, 0.6092], ["O", 0.9873, 0.2058, 0.3916], ["Nb", 0.8127, 0.7372, 0.6886], ["O", 0.7702, 0.7735, 0.2838], ["O", 0.9926, 0.7889, 0.6639], ["Nb", 0.3017, 0.0957, 0.448], ["O", 0.7648, 0.7763, 0.496], ["Nb", 0.2073, 0.9321, 0.6828], ["O", 0.6374, 0.0906, 0.8359], ["O", 0.8765, 0.0199, 0.8217], ["O", 0.4071, 0.0441, 0.6993], ["Nb", 0.2571, 0.1391, 0.5856], ["O", 0.8943, 0.1044, 0.5874], ["Nb", 0.5834, 0.0542, 0.3091], ["O", 0.1993, 0.5192, 0.7817], ["O", 0.5247, 0.582, 0.5547], ["O", 0.973, 0.4128, 0.2508], ["O", 0.727, 0.246, 0.3053], ["O", 0.2275, 0.4783, 0.6798], ["O", 0.0875, 0.5764, 0.445], ["O", 0.2403, 0.4999, 0.5722], ["O", 0.9148, 0.6506, 0.5161], ["Nb", 0.0009, 0.0521, 0.4096], ["O", 0.2066, 0.8989, 0.6088], ["Nb", 0.8135, 0.0635, 0.6521], ["O", 0.4137, 0.039, 0.897], ["O", 0.5847, 0.351, 0.646], ["Hf", 0.3054, 0.4006, 0.5193], ["Nb", 0.5792, 0.7332, 0.5016], ["O", 0.1693, 0.7824, 0.5258], ["Nb", 0.0953, 0.3641, 0.729], ["Nb", 0.8663, 0.9592, 0.5368], ["O", 0.7769, 0.5575, 0.7212], ["O", 0.6695, 0.8926, 0.5497], ["Nb", 0.5582, 0.171, 0.6583], ["Nb", 0.7802, 0.1023, 0.7924], ["O", 0.2553, 0.8665, 0.4153], ["O", 0.2917, 0.2469, 0.279], ["O", 0.5953, 0.6113, 0.6688], ["O", 0.9669, 0.2244, 0.6822], ["O", 0.4222, 0.5554, 0.465], ["O", 0.4023, 0.3337, 0.5816], ["Hf", 0.0555, 0.7348, 0.4556], ["O", 0.6737, 0.981, 0.2695], ["Nb", 0.235, 0.788, 0.3396], ["O", 0.7986, 0.5456, 0.3091], ["O", 0.7024, 0.357, 0.8096], ["O", 0.2293, 0.4734, 0.3784], ["Nb", 0.8864, 0.4334, 0.3099], ["O", 0.0059, 0.4816, 0.7167], ["O", 0.3938, 0.8672, 0.2997], ["O", 0.4582, 0.1053, 0.5955], ["O", 0.4605, 0.1232, 0.286], ["O", 0.1337, 0.3574, 0.4786], ["O", 0.5805, 0.0145, 0.3798], ["O", 0.4637, 0.646, 0.3155], ["Nb", 0.8208, 0.4311, 0.7508], ["O", 0.3958, 0.1396, 0.8119], ["Nb", 0.0069, 0.7334, 0.5763], ["O", 0.0943, 0.9589, 0.4553], ["O", 0.4441, 0.0291, 0.4749], ["O", 0.6501, 0.6264, 0.3875], ["H", 0.5345, 0.5578, 0.2012], ["H", 0.714, 0.6972, 0.2599], ["H", 0.6996, 0.9084, 0.2756], ["H", 0.073, 0.4357, 0.249], ["H", 0.044, 0.714, 0.9064], ["H", 0.8235, 0.5186, 0.9115], ["H", 0.5312, 0.3603, 0.9279], ["H", 0.9097, 0.554, 0.8604]]}, "definitions": "The barrier for holes is the channel's valence edge less the insulator's, and that for electrons is the insulator's conduction edge less the channel's. By our own rule, the glass's valence edge passes over one filled level for every 20 anions, which in oxides usually puts it 0.2 to 0.7 eV under the highest, and with nitrogen can put it further. Its conduction edge passes over up to as many empty levels that are spread over fewer than ten atoms.", "run_times": ["r²SCAN and HSE06 on the channel in our DFT code, 2 runs (3 to 12 atoms): 22 to 28 s each on 16 vCPUs (AMD EPYC, Intel Xeon).", "melt, quench and vibrations of the glass with PET-MAD, 6 runs (100 atoms): 1,700 to 2,120 s each on 4 vCPUs (AMD EPYC).", "r²SCAN relaxation of the glass in our DFT code, 6 runs (100 atoms): 446 to 1,122 s each on 16 vCPUs (AMD EPYC, Intel Xeon).", "levels of the glass in our DFT code, once with HSE06 and twice with dielectric-dependent PBE0, 6 runs (100 atoms): 338 to 763 s each on 16 vCPUs (AMD EPYC, Intel Xeon).", "melt and quench of the film with PET-MAD, 16 runs (119 atoms): 1,902 to 2,332 s each on 4 vCPUs (AMD EPYC).", "relaxation of the sheet on the film with PET-MAD and D3, 16 runs (155 atoms): 352 to 698 s each on 4 vCPUs (AMD EPYC).", "r²SCAN+rVV10 relaxation of the stack in our DFT code, 16 runs (155 atoms): 66 to 136 s each on 16 vCPUs (AMD EPYC)."]}